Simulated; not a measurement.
{"series": "The ions of PtIₙ, in the gas", "what_changes": "the number of I ligands, n", "about": "These values are gathered from the members' own records, and the series may have further members that aren't given here. A pair of members is compared in the methods that have both. The methods disagree on it if two put it in opposite orders, each by more than any stated margin, and it's otherwise too close to tell if one is within that margin. Signs are counted likewise. A percentage is null where the mean size is within the margin. Agreement between methods doesn't show that they're right.", "quantities": [{"quantity": "the vertical ionisation energy, in eV", "methods_and_checks": ["Single points in PySCF, in a triple-zeta basis with diffuse functions (quadruple zeta for CCSD(T)), on ωB97X-D3(BJ) structures, with a shared spin–orbit shift and, unless the value is vertical, zero-point energy. A member may never have been made. The check that follows covers only the members that are marked as within it. On 24 measured vertical ionisation energies of transition metals' compounds (d⁰ and d¹⁰ halides and oxides, metallocenes and two carbonyls), ωB97M-V is off by a mean of 0.22 eV (2.3%), which passes the limit of 5% that was set beforehand, as do its trends."], "members": [{"member": "PtI", "note": "The spin–orbit shift, which is only rough for a transition metal's ions, is 0.28 eV for this value.", "ωB97M-V": 8.68, "PBE0-D3(BJ)": 8.62, "r²SCAN-D4": 8.47, "B2GP-PLYP-D3(BJ)": 8.69, "CCSD(T)": 8.65}, {"member": "PtI2", "note": "The spin–orbit shift, which is only rough for a transition metal's ions, is 0.32 eV for this value.", "ωB97M-V": 9.11, "PBE0-D3(BJ)": 9.05, "r²SCAN-D4": 9.12, "B2GP-PLYP-D3(BJ)": 9.28, "CCSD(T)": 9.29}, {"member": "PtI3", "ωB97M-V": 8.77, "PBE0-D3(BJ)": 8.44, "r²SCAN-D4": 8.23, "B2GP-PLYP-D3(BJ)": 8.52, "CCSD(T)": 8.51}, {"member": "PtI4", "note": "The spin–orbit shift, which is only rough for a transition metal's ions, is 0.38 eV for this value. In PBE0-D3(BJ) and r²SCAN-D4, PtI4⁺ at the neutral's structure slid away from the electronic state that it started in.", "ωB97M-V": 8.53, "PBE0-D3(BJ)": 8.33, "r²SCAN-D4": 8.19, "B2GP-PLYP-D3(BJ)": 8.5, "CCSD(T)": 8.5}], "agreement": {"margin": 0.05, "all methods": {"on_each_member's_sign": {"agree": 4, "disagree": 0}, "on_each_pair's_order": {"agree": 4, "disagree": 1, "too_close_to_tell": 1}}, "PBE0-D3(BJ) against ωB97M-V": {"on_each_member's_sign": {"agree": 4, "disagree": 0}, "on_each_pair's_order": {"agree": 5, "disagree": 1}, "mean_difference": -0.162, "mean_absolute_difference_as_percent_of_the_mean_size": 1.9, "mean_absolute_difference_in_changes_between_members_as_percent_of_their_mean_size": 51.9}, "r²SCAN-D4 against ωB97M-V": {"on_each_member's_sign": {"agree": 4, "disagree": 0}, "on_each_pair's_order": {"agree": 4, "disagree": 1, "too_close_to_tell": 1}, "mean_difference": -0.27, "mean_absolute_difference_as_percent_of_the_mean_size": 3.1, "mean_absolute_difference_in_changes_between_members_as_percent_of_their_mean_size": 97.3}, "B2GP-PLYP-D3(BJ) against ωB97M-V": {"on_each_member's_sign": {"agree": 4, "disagree": 0}, "on_each_pair's_order": {"agree": 4, "disagree": 1, "too_close_to_tell": 1}, "mean_difference": -0.025, "mean_absolute_difference_as_percent_of_the_mean_size": 1.3, "mean_absolute_difference_in_changes_between_members_as_percent_of_their_mean_size": 71.0}, "CCSD(T) against ωB97M-V": {"on_each_member's_sign": {"agree": 4, "disagree": 0}, "on_each_pair's_order": {"agree": 4, "disagree": 1, "too_close_to_tell": 1}, "mean_difference": -0.035, "mean_absolute_difference_as_percent_of_the_mean_size": 1.4, "mean_absolute_difference_in_changes_between_members_as_percent_of_their_mean_size": 72.1}}}, {"quantity": "the adiabatic ionisation energy, in eV", "methods_and_checks": ["Single points in PySCF, in a triple-zeta basis with diffuse functions (quadruple zeta for CCSD(T)), on ωB97X-D3(BJ) structures, with a shared spin–orbit shift and, unless the value is vertical, zero-point energy. A member may never have been made. Each ion has the lowest form that any start reached. Other isomers weren't searched for, and may lie lower. The check that follows covers only the members that are marked as within it. On 23 measured adiabatic ionisation energies of transition metals' compounds (small oxides, carbonyls, Cp compounds and three monofluorides), ωB97M-V is off by a mean of 0.22 eV (2.9%), which passes the limit of 5% that was set beforehand, as do its trends."], "members": [{"member": "PtI", "note": "The spin–orbit shift, which is only rough for a transition metal's ions, is 0.16 eV for this value. With the spin–orbit shift, which the relaxation lacks, the relaxed PtI⁺ is 0.12 eV higher than at the neutral's structure, so it may not be the lowest form.", "ωB97M-V": 8.8, "PBE0-D3(BJ)": 8.74, "r²SCAN-D4": 8.59, "B2GP-PLYP-D3(BJ)": 8.8, "CCSD(T)": 8.76}, {"member": "PtI2", "note": "With the spin–orbit shift, which the relaxation lacks, the relaxed PtI2⁺ is 0.16 eV higher than at the neutral's structure, so it may not be the lowest form.", "ωB97M-V": 9.27, "PBE0-D3(BJ)": 9.25, "r²SCAN-D4": 9.32, "B2GP-PLYP-D3(BJ)": 9.04, "CCSD(T)": 9.2}, {"member": "PtI3", "note": "PtI3⁺ has 1 new I–I contact at a bonding distance (2.88 Å). So this value isn't comparable with an intact ion's. In r²SCAN-D4 and B2GP-PLYP-D3(BJ) the adiabatic ionisation energy is above the vertical one, by up to 0.32 eV in electronic energy, which a method's own lowest structures and states couldn't give. These are single points on ωB97X-D3(BJ)'s, so at least one of the two values is poor there. The singlet of PtI3⁺ lies too close to its triplet to be sure of its spin.", "ωB97M-V": 8.67, "PBE0-D3(BJ)": 8.68, "r²SCAN-D4": 8.73, "B2GP-PLYP-D3(BJ)": 8.81, "CCSD(T)": 8.74}, {"member": "PtI4", "note": "PtI4⁺ has 2 new I–I contacts at a bonding distance (2.63, 2.95 Å). So this value isn't comparable with an intact ion's.", "ωB97M-V": 7.99, "PBE0-D3(BJ)": 8.27, "r²SCAN-D4": 8.73, "B2GP-PLYP-D3(BJ)": 8.38, "CCSD(T)": 8.07}], "agreement": {"margin": 0.05, "all methods": {"on_each_member's_sign": {"agree": 4, "disagree": 0}, "on_each_pair's_order": {"agree": 3, "disagree": 2, "too_close_to_tell": 1}}, "PBE0-D3(BJ) against ωB97M-V": {"on_each_member's_sign": {"agree": 4, "disagree": 0}, "on_each_pair's_order": {"agree": 6, "disagree": 0}, "mean_difference": 0.0525, "mean_absolute_difference_as_percent_of_the_mean_size": 1.1, "mean_absolute_difference_in_changes_between_members_as_percent_of_their_mean_size": 26.4}, "r²SCAN-D4 against ωB97M-V": {"on_each_member's_sign": {"agree": 4, "disagree": 0}, "on_each_pair's_order": {"agree": 3, "disagree": 2, "too_close_to_tell": 1}, "mean_difference": 0.16, "mean_absolute_difference_as_percent_of_the_mean_size": 3.1, "mean_absolute_difference_in_changes_between_members_as_percent_of_their_mean_size": 72.0}, "B2GP-PLYP-D3(BJ) against ωB97M-V": {"on_each_member's_sign": {"agree": 4, "disagree": 0}, "on_each_pair's_order": {"agree": 5, "disagree": 0, "too_close_to_tell": 1}, "mean_difference": 0.075, "mean_absolute_difference_as_percent_of_the_mean_size": 2.2, "mean_absolute_difference_in_changes_between_members_as_percent_of_their_mean_size": 50.4}, "CCSD(T) against ωB97M-V": {"on_each_member's_sign": {"agree": 4, "disagree": 0}, "on_each_pair's_order": {"agree": 5, "disagree": 0, "too_close_to_tell": 1}, "mean_difference": 0.01, "mean_absolute_difference_as_percent_of_the_mean_size": 0.7, "mean_absolute_difference_in_changes_between_members_as_percent_of_their_mean_size": 14.1}}}, {"quantity": "the adiabatic electron affinity, in eV", "methods_and_checks": ["Single points in PySCF, in a triple-zeta basis with diffuse functions (quadruple zeta for CCSD(T)), on ωB97X-D3(BJ) structures, with a shared spin–orbit shift and, unless the value is vertical, zero-point energy. A member may never have been made. Each ion has the lowest form that any start reached. Other isomers weren't searched for, and may lie lower. The check that follows covers only the members that are marked as within it. On 36 measured adiabatic electron affinities of transition metals' compounds (mostly oxides and carbonyls, with only two halides), ωB97M-V is off by a mean of 0.20 eV (9.8%), which passes the limit of 12% that was set beforehand, as do its trends."], "members": [{"member": "PtI", "note": "The spin–orbit shift, which is only rough for a transition metal's ions, is 0.43 eV for this value. In r²SCAN-D4 the adiabatic affinity is above the vertical detachment energy, by up to 0.27 eV in electronic energy, which a method's own lowest structures and states couldn't give. These are single points on ωB97X-D3(BJ)'s, so at least one of the two values is poor there.", "ωB97M-V": 2.07, "PBE0-D3(BJ)": 2.17, "r²SCAN-D4": 2.34, "B2GP-PLYP-D3(BJ)": 2.36, "CCSD(T)": 2.41}, {"member": "PtI2", "ωB97M-V": 3.77, "PBE0-D3(BJ)": 3.44, "r²SCAN-D4": 3.24, "B2GP-PLYP-D3(BJ)": 3.51, "CCSD(T)": 3.59}, {"member": "PtI3", "ωB97M-V": 4.12, "PBE0-D3(BJ)": 3.76, "r²SCAN-D4": 3.55, "B2GP-PLYP-D3(BJ)": 3.76, "CCSD(T)": 3.93}, {"member": "PtI4", "ωB97M-V": 4.59, "PBE0-D3(BJ)": 4.21, "r²SCAN-D4": 3.99, "B2GP-PLYP-D3(BJ)": 4.14, "CCSD(T)": 4.4}], "agreement": {"margin": 0.05, "all methods": {"on_each_member's_sign": {"agree": 4, "disagree": 0}, "on_each_pair's_order": {"agree": 6, "disagree": 0}}, "PBE0-D3(BJ) against ωB97M-V": {"on_each_member's_sign": {"agree": 4, "disagree": 0}, "on_each_pair's_order": {"agree": 6, "disagree": 0}, "mean_difference": -0.243, "mean_absolute_difference_as_percent_of_the_mean_size": 8.0, "mean_absolute_difference_in_changes_between_members_as_percent_of_their_mean_size": 18.6}, "r²SCAN-D4 against ωB97M-V": {"on_each_member's_sign": {"agree": 4, "disagree": 0}, "on_each_pair's_order": {"agree": 6, "disagree": 0}, "mean_difference": -0.357, "mean_absolute_difference_as_percent_of_the_mean_size": 13.5, "mean_absolute_difference_in_changes_between_members_as_percent_of_their_mean_size": 33.5}, "B2GP-PLYP-D3(BJ) against ωB97M-V": {"on_each_member's_sign": {"agree": 4, "disagree": 0}, "on_each_pair's_order": {"agree": 6, "disagree": 0}, "mean_difference": -0.195, "mean_absolute_difference_as_percent_of_the_mean_size": 9.3, "mean_absolute_difference_in_changes_between_members_as_percent_of_their_mean_size": 29.3}, "CCSD(T) against ωB97M-V": {"on_each_member's_sign": {"agree": 4, "disagree": 0}, "on_each_pair's_order": {"agree": 6, "disagree": 0}, "mean_difference": -0.055, "mean_absolute_difference_as_percent_of_the_mean_size": 6.2, "mean_absolute_difference_in_changes_between_members_as_percent_of_their_mean_size": 20.2}}}, {"quantity": "the peak of the total cross section for ionisation by electrons, in Å²", "methods_and_checks": ["The binary-encounter-Bethe (BEB) model, on PySCF's Hartree–Fock orbitals with its threshold moved to DFT's ionisation energy, or on G₀W₀'s levels from ωB97X-D3(BJ). Both have core potentials beyond Ne. On 1 measured peak cross section of a transition metal's compound, BEB on Hartree–Fock's levels is off by 0.30 Å² (2.0%), but that is too few to judge."], "members": [{"member": "PtI", "BEB on Hartree–Fock's levels": 12.2, "BEB on G₀W₀'s levels": 13.3}, {"member": "PtI2", "BEB on Hartree–Fock's levels": 14.9, "BEB on G₀W₀'s levels": 17.6}, {"member": "PtI3", "BEB on Hartree–Fock's levels": 19.7, "BEB on G₀W₀'s levels": 23.2}, {"member": "PtI4", "BEB on Hartree–Fock's levels": 24.7, "BEB on G₀W₀'s levels": 29.1}], "agreement": {"BEB on G₀W₀'s levels against BEB on Hartree–Fock's levels": {"on_each_member's_sign": {"agree": 4, "disagree": 0}, "on_each_pair's_order": {"agree": 6, "disagree": 0}, "mean_difference": 2.93, "mean_absolute_difference_as_percent_of_the_mean_size": 16.4, "mean_absolute_difference_in_changes_between_members_as_percent_of_their_mean_size": 25.3}}}, {"quantity": "the mean static electronic polarisability, in Å³", "methods_and_checks": ["ωB97M-V without its VV10 term, in PySCF, with all electrons in x2c-TZVPPall and diffuse functions. The polarisability is the electronic part alone, from the dipole in small static fields. The check that follows covers only the members that are marked as within it. On 16 measured polarisabilities (of hydrides, halides, three metallocenes and OsO4), ωB97M-V is off by a mean of 0.31 Å³ (3.6%), which passes the limit of 6% that was set beforehand, as do its trends."], "members": [{"member": "PtI", "note": "It has no value, since the dipole didn't change linearly with the field."}, {"member": "PtI2", "ωB97M-V": 19.6}, {"member": "PtI3", "ωB97M-V": 25.2}, {"member": "PtI4", "ωB97M-V": 34.6}]}]}